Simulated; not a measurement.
{"formula": "Au8ZnIn2", "space_group": "Immm", "property": "relaxed structure and formation energy", "method": {"name": "r²SCAN", "program": "dft", "known_error": "On alloys and other crystals with few anions or none in our tests, it missed measured formation enthalpies by 0.05 eV per atom and volumes by 1.5% on average. Its competing phases and elements may have used any of our builds. Put on one zero, their energies agreed within 0.13 meV per atom in nine of ten, but about one magnetic run in fifty ended in another state."}, "notes": ["DFT took every step of the relaxation. No distortion of lower symmetry was looked for, except any that an order of spins or orbitals brings, so the crystal may be unstable against one.", "The values with spin–orbit coupling rest on a further run, with no atom moved. All the others leave it out.", "The hull is built from a list of measured and predicted phases of these elements, in the same method. Most of those were relaxed by a learned potential and then loosely by DFT, which in a few left the potential's cell as it was.", "In our tests the cohesive energies of 22 transition metals missed by 0.4 eV per atom on average, and a compound carries its elements' errors in proportion.", "The states at the Fermi level are averaged over about 0.1 eV.", "A label such as Au1 counts that element's sites, in the structure's order.", "The formation energy is relative to fcc Au, hcp Zn and tetragonal In.", "Our list of phases has no other structure of this formula, so none was compared."], "caution": "Some of these results are doubtful; see the notes after them.", "structure": {"cell": {"a": 4.317, "b": 7.479, "c": 12.824}, "sites": [["Au", "4g", 0, 0.2196, 0], ["Au", "4i", 0, 0, 0.1907], ["Au", "8l", 0, 0.2526, 0.3537], ["Zn", "2b", 0, 0.5, 0.5], ["In", "4j", 0.5, 0, 0.3497]], "relaxed_in": "r²SCAN", "before_relaxation": {"source": "a calculated one from the Alexandria database", "space_group": "Immm", "cell": {"a": 4.553, "b": 6.626, "c": 13.822}, "sites": [["Au", "4g", 0, 0.2616, 0], ["Au", "4i", 0, 0, 0.1761], ["Au", "8l", 0, 0.2276, 0.3659], ["Zn", "2b", 0, 0.5, 0.5], ["In", "4j", 0.5, 0, 0.3119]]}}, "values": {"formation_energy_eV_per_atom": -0.141, "energy_above_hull_meV_per_atom": 16, "cohesive_energy_eV_per_atom": 3.2, "band_gap_eV": 0.0, "states_at_fermi_level_per_eV_per_atom": 0.28, "unenhanced_sommerfeld_coefficient_mJ_per_K2_per_mol_of_atoms": 0.67, "density_g_per_cm3": 15.01, "volume_Å3_per_atom": 18.82, "magnetic_order": "none", "formation_energy_with_spin_orbit_eV_per_atom": -0.143, "band_gap_with_spin_orbit_eV": 0.0, "states_at_fermi_level_with_spin_orbit_per_eV_per_atom": 0.29, "dimensions_of_bonding": 3, "is_polar": false, "nearest_neighbours_Å": {"Au–Zn": 2.64, "Au–Au": 2.82, "Au–In": 2.85}, "neighbours": {"Au1": "2 Zn at 2.71 Å, 2 In at 2.85 Å and 6 Au (4 at 2.87 and 2 at 2.95 Å)", "Au2": "8 Au (2 at 2.82, 4 at 2.90 and 2 at 2.95 Å), 2 In at 2.97 Å and 2 Zn at 3.26 Å [distorted cuboctahedron]", "Au3": "1 Zn at 2.64 Å, 5 Au (1 at 2.82, 2 at 2.87 and 2 at 2.90 Å) and 3 In (2 at 2.87 and 1 at 3.20 Å)", "Zn": "12 Au (4 at 2.64, 4 at 2.71 and 4 at 3.26 Å) [distorted cuboctahedron]", "In": "10 Au at 2.85 to 3.20 Å"}, "shortest_distances_of_other_pairs_Å": {"In–In": 3.85}, "lowest_mixture_of_other_formulas": [{"formula": "Au10In3", "space_group": "P6_3/m", "share_of_atoms": 0.506, "formation_energy_eV_per_atom": -0.131, "structure_is_from": "the Materials Project"}, {"formula": "Au3Zn", "space_group": "Cmce", "share_of_atoms": 0.364, "formation_energy_eV_per_atom": -0.149, "structure_is_from": "the Materials Project"}, {"formula": "AuIn", "space_group": "Cmcm", "share_of_atoms": 0.13, "formation_energy_eV_per_atom": -0.28, "structure_is_from": "our own calculations"}], "energy_above_that_mixture_meV_per_atom": 16}, "notes_on_the_results": {"notes": ["The crystal's relaxation moved far from the starting structure.", "No lower state came from starting with parallel spins."]}, "run_times": {"relaxation_and_ground_state": ["The learned potential PET-MAD, first guess at the structure, which DFT may not use (11 atoms): 16 s on 4 vCPUs (AMD EPYC).", "r²SCAN single point, 10 runs (11 atoms): from 10 s (48 k-points, spin-polarised) to 28 s (432 k-points) on 4 vCPUs (AMD EPYC), summing to 2.8 min.", "r²SCAN relaxation, 3 runs (11 atoms): from 12 s (192 k-points, 6 steps) to 36 s (432 k-points, 11 steps) on 16 vCPUs (AMD EPYC), summing to 68 s.", "r²SCAN relaxation (11 atoms, 64 k-points, 5 steps): 19 s on 4 vCPUs (AMD EPYC).", "r²SCAN single point with band energies (11 atoms, 243 k-points, bands at 193 k-points): 15 s on 16 vCPUs (AMD EPYC).", "r²SCAN single point with density of states (11 atoms, 135 k-points, 1,080-point k-mesh for the density of states): 15 s on 16 vCPUs (AMD EPYC).", "r²SCAN+SOC single point with density of states (11 atoms, 135 k-points, 1,080-point k-mesh for the density of states): 42 s on 16 vCPUs (AMD EPYC).", "Together these used 51 vCPU-minutes."]}}